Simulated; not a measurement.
{"formula": "Gd(CN2)Cl", "space_group": "P2_1/m", "property": "Mössbauer parameters", "of": {"nucleus": "155Gd"}, "method": {"name": "r²SCAN", "program": "dft", "known_error": "In our tests its isomer shifts missed 17 measured ones by 0.02 mm/s on average, of a range of 0.7."}, "notes": ["The parameters are for atoms at rest. Velocities are for the γ ray of 86.5 keV. The coupling is eQVzz, for the ground level's tabulated quadrupole moment Q of +1270 mb (Stone, IAEA, INDC(NDS)-0833, 2021).", "The isomer shift is against a source in SmPd₃, from the density at the nucleus by a straight line that is fitted to the measured shifts of 17 sites. Thirteen of those sites are in closely related silicides, and none is in an oxide. In our tests on three metals, Vzz was 0.4 to 1.6 times the measured one.", "Spin–orbit coupling is left out, which can move the gradients at and beside Gd. In our tests it moved some heavy elements' by next to nothing, and Bi's in Bi₂Se₃ by over half.", "The gradients are those of the magnetic state, whose order, uneven filling of the orbitals or slight distortion can give a site a gradient or an asymmetry that the structure's symmetry forbids.", "The remaining notes are on the crystal's structure and ground state.", "The gap in r²SCAN is typically 20 to 30% too narrow, by our tests.", "r²SCAN can choose the wrong magnetic order, or give one to a crystal that really has none."], "values": {"sites": {"Gd": {"isomer_shift_mm_per_s": 0.6, "quadrupole_coupling_mm_per_s": -6.22, "Vzz_1e21_V_per_m2": -14.1, "asymmetry": 0.3, "Vzz_axis": "along b"}}}, "structure": {"cell": {"a": 5.32, "b": 3.75, "c": 7.397, "beta": 98.35}, "sites": [["Gd", "2e", 0.1607, 0.25, 0.234], ["C", "2e", 0.3522, 0.25, 0.8574], ["N", "2e", 0.1267, 0.25, 0.8825], ["N", "2e", 0.5734, 0.25, 0.837], ["Cl", "2e", 0.7522, 0.25, 0.4667]], "relaxed_in": "r²SCAN", "starting_structure": "a calculated one, made by putting other elements into a structure from the Materials Project or the Crystallography Open Database and relaxing it with the learned potential PET-OMat"}, "ground_state": {"method": "r²SCAN", "program": "dft", "energy_above_hull_meV_per_atom": 0, "magnetic_order": "antiferromagnetic"}, "notes_on_the_results": {"notes": ["No hyperfine field is given, since in our tests at Eu and Gd its contact part was 3 to 8 times the whole measured field."]}, "run_times": {"this_property": ["r²SCAN single point with electric field gradients (20 atoms, 144 k-points, spin-polarised): 64 s on 16 vCPUs (Intel Xeon)."]}}